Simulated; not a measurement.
{"formula": "Rb3TlCe3Se8", "space_group": "R-3m", "property": "plasma frequency and Fermi velocity", "method": {"name": "r²SCAN+rVV10", "program": "The DFT code and BoltzTraP2 26.3.1", "known_error": "In our tests on 28 metals, its plasma frequencies missed the measured ones by 13% in the median and were mostly too high, most of all in the magnets Fe and FeSn, at 1.7 and 2.6 times the measured."}, "notes": ["BoltzTraP2 interpolated the bands from 2635 irreducible k-points. The sums over the Fermi surface are at 300 K, without spin–orbit coupling. The plasma frequency is Drude's, unscreened. All electrons are taken to have one mean free path λ, which isn't calculated. Correlations that make electrons heavier are left out.", "These are the figures of the magnetic order that is given, and can change much with that order.", "Where Ce's 4f states lie at the Fermi level, their correlation can make the real velocity and plasma frequency far lower.", "The remaining notes are on the crystal's structure and ground state.", "r²SCAN leaves the 4f electron of trivalent Ce at the Fermi level, which can make an insulator a metal. A partly filled 4f shell has several states in r²SCAN, and a calculation can end in one that is up to 0.1 eV per atom above the lowest.", "r²SCAN+rVV10 can give a metal moments that are too large, or that the real one lacks, and can choose the wrong order."], "caution": "Some of these results are doubtful; see the notes after them.", "values": {"plasma_frequency_eV": 0.99, "rms_fermi_velocity_1e5_m_per_s": 0.87, "resistivity_times_mean_free_path_1e-16_ohm_m2": 151, "lowest_plasma_frequency_eV": 0.17, "highest_plasma_frequency_eV": 1.21, "resistivity_times_mean_free_path_along_best_axis_1e-16_ohm_m2": 102, "resistivity_times_mean_free_path_along_worst_axis_1e-16_ohm_m2": null, "spin_polarisation_of_current_percent": -29}, "structure": {"cell": {"a": 8.519, "c": 23.939}, "sites": [["Rb", "9d", 0.5, 0, 0.5], ["Tl", "3a", 0, 0, 0], ["Ce", "9e", 0.5, 0, 0], ["Se", "6c", 0, 0, 0.2664], ["Se", "18h", 0.1645, 0.8355, 0.6004]], "relaxed_in": "r²SCAN+rVV10", "starting_structure": "a calculated one from the Alexandria database"}, "ground_state": {"method": "r²SCAN+rVV10", "program": "dft", "energy_above_hull_meV_per_atom": 72, "magnetic_order": "ferromagnetic", "kind_of_order_is_decided_in_this_method": false}, "notes_on_the_results": {"notes": ["The plasma frequency is 1.21 eV in the ab plane and 0.17 along c, with a root mean square of 0.99.", "The resistivity times λ is 102 × 10⁻¹⁶ Ω m² in the ab plane and 3900 along c, with a harmonic mean of 151. A product of over 999 isn't given as a value, since it is only rough, and the k-mesh's noise can make it far too low.", "The mean plasma frequency is 0.59 eV for the majority spin and 0.79 eV for the minority spin, which add in squares. In these sums the two spins have 1.62 and 0.03 states per eV and atom, with root-mean-square velocities of 0.52 and 5.30 × 10⁵ m/s. With one relaxation time, the current's spin polarisation is 29%, in favour of the minority spin.", "A plasma frequency under 0.2 eV may be mostly the k-mesh's noise.", "The remaining notes are on the crystal's structure and ground state.", "The magnetic order is undecided, since the lowest states are too close to rank with confidence."]}, "run_times": {"this_property": ["r²SCAN+rVV10 single point with band energies, 15 runs (15 atoms, 6×6×6 k-mesh, spin-polarised): from 1.8 min (bands at 146 k-points) to 16 min (bands at 366 k-points) on 16 vCPUs, summing to 1.7 h.", "BoltzTraP2, band interpolation and Boltzmann transport, 6 runs (15 atoms, 5 bands): from 2 s (55 irreducible k-points) to 40 s (2,635 irreducible k-points) on 4 vCPUs, summing to 58 s.", "Together these used 28 vCPU-hours."]}}